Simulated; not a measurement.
{"formula": "Ca3Ag8Ga3", "space_group": "Immm", "property": "electric field gradients and quadrupole couplings", "method": {"name": "r²SCAN", "program": "dft", "known_error": "In our tests on 74 crystals, 83 quadrupole couplings of various elements lay typically 10% from the measured ones, and within 25% four times in five, though small ones can be far off."}, "notes": ["The gradients are for atoms at rest. Vzz is the tensor's principal value of largest size. A coupling is the size of eQVzz/h, for the isotope's tabulated quadrupole moment Q (Stone, IAEA, INDC(NDS)-0833, 2021). A site's number counts its element's sites in the structure's order."], "caution": "Some of these results are doubtful; see the notes after them.", "structure": {"cell": {"a": 4.535, "b": 9.759, "c": 13.183}, "sites": [["Ca", "2a", 0, 0, 0], ["Ca", "4i", 0, 0, 0.3035], ["Ag", "8l", 0, 0.2893, 0.1239], ["Ag", "8l", 0, 0.3595, 0.3323], ["Ga", "2d", 0.5, 0, 0.5], ["Ga", "4h", 0, 0.2065, 0.5]], "relaxed_in": "r²SCAN", "starting_structure": "a calculated one from the Alexandria database"}, "values": {"sites": {"Ca1": {"Vzz_1e21_V_per_m2": 0.73, "asymmetry": 0.92, "isotope": "43Ca", "quadrupole_coupling_size_MHz": 0.719, "highest_NQR_line_MHz": 0.14}, "Ca2": {"Vzz_1e21_V_per_m2": -1.11, "asymmetry": 0.25, "isotope": "43Ca", "quadrupole_coupling_size_MHz": 1.09, "highest_NQR_line_MHz": 0.232}, "Ag1": {"Vzz_1e21_V_per_m2": 5.51, "asymmetry": 0.45}, "Ag2": {"Vzz_1e21_V_per_m2": -5.67, "asymmetry": 0.24}, "Ga1": {"Vzz_1e21_V_per_m2": -4.45, "asymmetry": 0.74, "Vzz_axis": "along c", "isotope": "69Ga", "quadrupole_coupling_size_MHz": 18.4, "highest_NQR_line_MHz": 10.0}, "Ga2": {"Vzz_1e21_V_per_m2": -5.58, "asymmetry": 0.72, "Vzz_axis": "along c", "isotope": "69Ga", "quadrupole_coupling_size_MHz": 23.1, "highest_NQR_line_MHz": 12.5}}}, "ground_state": {"method": "r²SCAN", "program": "dft", "energy_above_hull_meV_per_atom": 85, "magnetic_order": "none"}, "notes_on_the_results": {"notes": ["By Löwdin's projections, Ga1's p orbital along the axis of Vzz holds 0.99 electrons, and the two across it 0.73 each on average; Ga2's p orbital along the axis of Vzz holds 0.99 electrons, and the two across it 0.80 each on average. These counts move charge from anions to cations, so they compare only between sites with like neighbours, and to about 0.03 electron. In our tests such counts followed large changes of a gradient, but not always those of about 10%.", "At Ca1, Ca2, Ag1 and Ag2, a coarser mesh of k-points may change the gradient by up to a quarter, or by 0.04 × 10²¹ V/m² where it is small.", "Where the asymmetry is near 1, Vzz's sign and axis say little."]}, "run_times": {"this_property": ["r²SCAN single point with electric field gradients, 2 runs (14 atoms): 8 s (324 k-points) and 37 s (675 k-points) on 16 vCPUs.", "r²SCAN single point (14 atoms, 324 k-points): 55 s on 16 vCPUs (Intel Xeon).", "Together these used 27 vCPU-minutes."]}}